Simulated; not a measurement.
{"formula": "YMn2S4", "space_group": "P-1", "property": "effective masses", "method": {"name": "r²SCAN without spin–orbit coupling or phonons, as the bare bands' conductivity masses, averaged over each edge's carriers at 300 K", "program": "The DFT code and BoltzTraP2 26.3.1", "known_error": "We have no test on magnets or on bands as narrow as its holes', whose masses depend strongly on the functional, and whose real carriers often hop as small polarons."}, "notes": ["A carrier's mass is the harmonic mean over directions.", "The distance to the next band is the least at one k-point, among the states within 0.1 eV of the edge.", "The moments are held in their order, which a real crystal may have lost at 300 K. Another order, even of nearly the same energy, can halve or double a heavy mass.", "The remaining notes are on the crystal's structure and ground state.", "r²SCAN can choose the wrong magnetic order, or give one to a crystal that really has none."], "caution": "Some of these results are doubtful; see the notes after them.", "structure": {"cell": {"a": 7.371, "b": 7.604, "c": 12.951, "alpha": 87.54, "beta": 73.65, "gamma": 61.4}, "sites": [["Y", "1a", 0, 0, 0], ["Y", "1g", 0, 0.5, 0.5], ["Y", "2i", 0.4996, 0.249, 0.2499], ["Mn", "2i", 0.0005, 0.2506, 0.2493], ["Mn", "2i", 0.0001, 0.7491, 0.2513], ["Mn", "2i", 0.3711, 0.8142, 0.436], ["Mn", "2i", 0.3727, 0.3135, 0.9354], ["S", "2i", 0.216, 0.1421, 0.3727], ["S", "2i", 0.2183, 0.6424, 0.8724], ["S", "2i", 0.2223, 0.8743, 0.6316], ["S", "2i", 0.2231, 0.3722, 0.1308], ["S", "2i", 0.2374, 0.3657, 0.6386], ["S", "2i", 0.2367, 0.8671, 0.1392], ["S", "2i", 0.2435, 0.1279, 0.8585], ["S", "2i", 0.245, 0.626, 0.3578]], "relaxed_in": "r²SCAN", "starting_structure": "a calculated one from the Materials Project"}, "values": {"electron_mass_mₑ": 2.0, "electron_masses_by_direction_mₑ": {"at 3° from a": 0.96, "at 6° from [01−1]": 2.9, "at 29° from [1−1−1]": 7.3}, "electron_density_of_states_mass_mₑ": 2.4, "effective_density_of_conduction_states_at_300_K_per_cm3": 9.3e+19, "distance_to_the_next_conduction_band_of_its_spin_eV": 0.0, "hole_mass_mₑ": 7.7, "hole_masses_by_direction_mₑ": {"at 18° from [011]": 4.7, "at 24° from [1−10]": 10, "at 26° from [11−1]": 13}, "hole_density_of_states_mass_mₑ": 6.7, "effective_density_of_valence_states_at_300_K_per_cm3": 4.3e+20, "distance_to_the_next_valence_band_of_its_spin_eV": 0.0}, "ground_state": {"method": "r²SCAN", "program": "dft", "energy_above_hull_meV_per_atom": 76, "magnetic_order": "antiferromagnetic"}, "notes_on_the_results": {"notes": ["HSE06 puts a band edge in another valley, so the masses may differ from these.", "The gap of these bands, 0.56 eV, is well under HSE06's, 1.08, but HSE06 can overstate the gaps of such compounds, so either may be the nearer.", "The real crystal may be a metal, without these band edges.", "The magnetic cell is twice as large as the crystal's primitive cell. That folds the bands, so the next band can be the same one, brought from another wavevector.", "The remaining notes are on the crystal's structure and ground state.", "The crystal's structure is within 0.1 Å of space group C2/c.", "The crystal's relaxation began in space group Imma with 14 atoms in the primitive cell, and didn't keep that symmetry.", "Another structure of this formula, one from the Materials Project in space group Imma, lies 9 meV per atom below the crystal.", "Against the structure on which the magnetic orders were first compared, the lowest one's relaxation strains the crystal by up to 3.8% and shifts atoms by up to 0.13 Å.", "Without a U, the gap in r²SCAN of a compound with moments on an open d shell can be several times too narrow."]}, "run_times": {"this_property": ["r²SCAN single point with band energies, 9 runs (56 atoms, 40 k-points, spin-polarised): from 1.9 min (bands at 28 k-points) to 9.1 min (bands at 160 k-points) on 16 vCPUs, summing to 46 min.", "BoltzTraP2, band interpolation and Boltzmann transport (56 atoms, 28 bands, 467 irreducible k-points): 5 s on 4 vCPUs (Intel Xeon).", "Together these used 12 vCPU-hours."]}}